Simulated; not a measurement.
{"formula": "ZnFeIrO6", "space_group": "P-31c", "property": "phonon spectrum", "method": {"name": "harmonic phonons by finite displacements in r²SCAN+U", "program": "The DFT code for the forces and phonopy 4.13 for the interpolation, with our own scripts for the force constants and sums", "known_error": "In our tests of r²SCAN on magnetic insulators, mostly with a U, the highest optical frequency at Γ, without any longitudinal shift, was typically 1% from the measured one and at worst 35% (17 crystals), and the entropy, which lacks the spins' part, up to 22% too low (4)."}, "notes": ["The force constants are from frozen waves at 6 distinct wavevectors, on a superlattice that is at least 9 Å across.", "Its magnetic state has less symmetry than its space group, as has any distortion that comes with it, which can split modes, and where it makes two kinds of one named point, the softer is listed.", "On a superlattice under 10 Å across the displacements may be off by 5% or more, since it has few of the long waves on which they rest.", "The sums over the modes are given whether or not the crystal survives to each temperature, and leave out anharmonicity, thermal expansion and the spins' part.", "An instability between the calculated wavevectors could be missed, as could a weak one to a uniform strain.", "The Debye temperature is that of a Debye spectrum with the same mean frequency, and can lie far from the usual one, which rests on the sound waves.", "The dispersion's lines are in the reciprocal axes of the conventional cell, and run from Γ up to the wave that doubles the primitive cell. A point with * is interpolated, which is least sure for the lowest branches, and can make a real mode imaginary. On a superlattice under 10 Å across, a low mode with * can be off by half or more, as one was in our test of HfVGe. The moments make some equivalent directions unlike. Each line is only one of those, and its indices don't say which. Without the LO–TO splitting, its longitudinal modes may be too low at ζ = 0, and any interpolated point is less sure.", "The values leave out spin–orbit coupling.", "The remaining notes are on the crystal's structure and ground state.", "The magnetic orders were compared without spin–orbit coupling, which is strong on Ir, and can change which is lowest.", "r²SCAN+U can choose the wrong magnetic order, or give one to a crystal that really has none."], "caution": "Some of these results are doubtful; see the notes after them.", "structure": {"cell": {"a": 5.008, "c": 8.799}, "sites": [["Zn", "2b", 0, 0, 0], ["Fe", "2c", "1/3", "2/3", 0.25], ["Ir", "2d", "2/3", "1/3", 0.25], ["O", "12i", 0.0035, 0.3527, 0.6318]], "relaxed_in": "r²SCAN+U (U = 2.5 eV on Fe)", "starting_structure": "a calculated one from the Alexandria database"}, "values": {"has_imaginary_modes": false, "highest_frequency_cm-1": 702, "optical_frequencies_at_gamma_cm-1": [71, 76, 111, 112, 119, 136, 148, 148, 159, 165, 196, 228, 241, 254, 266, 269, 281, 285, 290, 296, 297, 303, 314, 317, 317, 364, 391, 392, 398, 422, 426, 437, 445, 467, 489, 498, 499, 499, 504, 549, 561, 571, 594, 595, 608, 608, 628, 652, 684, 685, 701], "frequencies_at_zone_boundary_cm-1": {"A": [45, 45, 46, 46, 83, 83, 128, 128, 138, 138, 156, 156, 188, 188, 239, 239, 253, 253, 276, 276, 287, 287, 295, 295, 308, 308, 318, 318, 380, 380, 393, 393, 425, 425, 439, 439, 478, 478, 496, 496, 502, 502, 558, 558, 581, 581, 613, 613, 620, 620, 664, 664, 697, 697], "M": [75, 82, 92, 98, 112, 117, 121, 129, 140, 145, 148, 161, 186, 205, 230, 236, 241, 246, 252, 256, 261, 274, 283, 298, 312, 335, 339, 350, 362, 367, 374, 386, 396, 409, 446, 460, 493, 499, 508, 517, 549, 554, 555, 571, 575, 585, 602, 616, 619, 644, 672, 672, 678, 681], "L": [80, 80, 95, 95, 118, 118, 124, 124, 140, 140, 157, 157, 190, 190, 231, 231, 247, 247, 255, 255, 275, 275, 282, 282, 332, 332, 337, 337, 366, 366, 376, 376, 404, 404, 454, 454, 496, 496, 513, 513, 549, 549, 563, 563, 584, 584, 610, 610, 630, 630, 674, 674, 678, 678]}, "dispersion_cm-1": {"(ζ, 0, 0)": {"ζ = 0": [0, 0, 0, 71, 76, 111, 112, 119, 136, 148, 148, 159, 165, 196, 228, 241, 254, 266, 269, 281, 285, 290, 296, 297, 303, 314, 317, 317, 364, 391, 392, 398, 422, 426, 437, 445, 467, 489, 498, 499, 499, 504, 549, 561, 571, 594, 595, 608, 608, 628, 652, 684, 685, 701], "ζ = 1/4*": [47, 54, 85, 97, 101, 109, 119, 126, 137, 139, 141, 163, 167, 195, 228, 238, 247, 254, 263, 276, 278, 285, 295, 304, 320, 322, 325, 328, 361, 382, 392, 403, 419, 423, 440, 445, 480, 491, 494, 498, 521, 529, 548, 555, 579, 583, 595, 616, 621, 624, 653, 676, 683, 699], "ζ = 1/2": [78, 92, 96, 97, 104, 107, 121, 131, 137, 146, 161, 165, 172, 192, 230, 242, 243, 253, 258, 262, 266, 279, 281, 303, 315, 327, 333, 347, 373, 373, 393, 403, 423, 430, 445, 459, 473, 483, 503, 506, 535, 541, 546, 561, 575, 590, 592, 613, 626, 628, 656, 676, 680, 691]}, "(ζ, ζ, 0)": {"ζ = 0": [0, 0, 0, 71, 76, 111, 112, 119, 136, 148, 148, 159, 165, 196, 228, 241, 254, 266, 269, 281, 285, 290, 296, 297, 303, 314, 317, 317, 364, 391, 392, 398, 422, 426, 437, 445, 467, 489, 498, 499, 499, 504, 549, 561, 571, 594, 595, 608, 608, 628, 652, 684, 685, 701], "ζ = 1/3*": [86, 91, 104, 109, 113, 121, 122, 126, 142, 143, 155, 165, 178, 196, 222, 229, 233, 243, 259, 260, 276, 277, 288, 299, 316, 320, 335, 342, 358, 372, 395, 403, 429, 435, 443, 444, 474, 483, 524, 526, 528, 542, 553, 559, 582, 587, 602, 603, 619, 642, 658, 678, 679, 689], "ζ = 1/2": [78, 92, 96, 97, 104, 107, 121, 131, 137, 146, 161, 165, 172, 192, 230, 242, 243, 253, 258, 262, 266, 279, 281, 303, 315, 327, 333, 347, 373, 373, 393, 403, 423, 430, 445, 459, 473, 483, 503, 506, 535, 541, 546, 561, 575, 590, 592, 613, 626, 628, 656, 676, 680, 691]}, "(0, 0, ζ)": {"ζ = 0": [0, 0, 0, 71, 76, 111, 112, 119, 136, 148, 148, 159, 165, 196, 228, 241, 254, 266, 269, 281, 285, 290, 296, 297, 303, 314, 317, 317, 364, 391, 392, 398, 422, 426, 437, 445, 467, 489, 498, 499, 499, 504, 549, 561, 571, 594, 595, 608, 608, 628, 652, 684, 685, 701], "ζ = 1/4*": [24, 24, 44, 63, 68, 105, 120, 124, 138, 142, 151, 160, 172, 195, 231, 243, 251, 261, 272, 282, 282, 292, 294, 297, 305, 311, 317, 318, 370, 389, 392, 396, 422, 427, 436, 443, 470, 486, 497, 497, 501, 503, 552, 563, 574, 588, 599, 614, 615, 624, 653, 678, 690, 700], "ζ = 1/2": [45, 45, 46, 46, 83, 83, 128, 128, 138, 138, 156, 156, 188, 188, 239, 239, 253, 253, 276, 276, 287, 287, 295, 295, 308, 308, 318, 318, 380, 380, 393, 393, 425, 425, 439, 439, 478, 478, 496, 496, 502, 502, 558, 558, 581, 581, 613, 613, 620, 620, 664, 664, 697, 697]}}, "density_of_states": {"bin_width_cm-1": 40, "percent_of_modes": [0, 3, 9, 9, 5, 4, 10, 7, 6, 6, 6, 4, 7, 6, 6, 6, 4, 3]}, "mean_frequency_cm-1": 360, "mean_frequency_by_element_cm-1": {"Zn": 146, "Fe": 264, "Ir": 191, "O": 440}, "debye_temperature_of_the_mean_frequency_K": 691, "widest_gap_cm-1": 12, "branch_groups": [{"branches": 14, "range_cm-1": [0, 205], "kinetic_energy_percent": {"Zn": 40, "Ir": 31, "Fe": 15, "O": 14}}, {"branches": 14, "range_cm-1": [217, 350], "kinetic_energy_percent": {"O": 70, "Fe": 21}}, {"branches": 8, "range_cm-1": [356, 460], "kinetic_energy_percent": {"O": 94}}, {"branches": 18, "range_cm-1": [467, 702], "kinetic_energy_percent": {"O": 92}}], "zero_point_energy_meV_per_atom": 67.0, "vibrational_free_energy_meV_per_atom": {"50 K": 67, "100 K": 65, "200 K": 57, "298 K": 41, "600 K": -44, "1000 K": -212}, "vibrational_entropy_J_per_K_mol_atoms": {"50 K": 1.2, "100 K": 4.6, "200 K": 12.2, "298 K": 19.0, "600 K": 34.0, "1000 K": 46.1}, "isochoric_heat_capacity_J_per_K_mol_atoms": {"50 K": 2.8, "100 K": 7.4, "200 K": 14.9, "298 K": 19.0, "600 K": 23.1, "1000 K": 24.3}, "isochoric_specific_heat_at_298_K_J_per_g_K": 0.417, "mean_on_site_force_constant_N_per_m": {"Zn": 95, "Fe": 295, "Ir": 687, "O": 205}, "rms_displacement_along_one_axis_at_298_K_Å": {"Zn": 0.092, "Fe": 0.076, "Ir": 0.068, "O": 0.084}, "rms_displacement_along_one_axis_at_0_K_Å": {"Zn": 0.045, "Fe": 0.039, "Ir": 0.027, "O": 0.054}, "rms_displacement_by_axis_at_298_K_Å": {"Zn": {"c": 0.092, "perpendicular to c": 0.093}, "Fe": {"c": 0.082, "perpendicular to c": 0.073}, "Ir": {"c": 0.072, "perpendicular to c": 0.065}, "O": {"c": 0.085, "perpendicular to c": 0.084}}}, "ground_state": {"method": "r²SCAN+U", "program": "dft", "energy_above_hull_meV_per_atom": 120, "magnetic_order": "antiferromagnetic", "kind_of_order_is_decided_in_this_method": false}, "notes_on_the_results": {"notes": ["With so small a gap the electrons are smeared by 0.15 eV, as a metal's are, which can put some of them across it.", "The band gap in r²SCAN+U is too small for Born charges, so the LO–TO splitting is left out near Γ, and the top of each band of modes may be too low. So may the highest frequency, and any gap between the bands may be too wide or not be real.", "The zone's boundary is listed only where a wave doubles the cell. The softest mode there has 50% of its kinetic energy on Ir, 21% on O, 15% on Fe and 13% on Zn, and moves the atoms mostly perpendicular to c.", "The forces are those of its calculated antiferromagnetic order at 0 K.", "The remaining notes are on the crystal's structure and ground state.", "The magnetic order is undecided, since the states that were compared may fill their orbitals differently.", "In its magnetic order, a distortion strains the crystal by up to 1.7% and shifts atoms by up to 0.08 Å, which is averaged out in the structure that is given.", "The ground state's band edges weren't searched for again with spin–orbit coupling, so its gap with that may be too wide.", "The crystal has moments on Ir, which has no U, and in our tests on such compounds so narrow a gap in r²SCAN+U was typically a seventh of HSE06's."]}, "run_times": {"this_property": ["r²SCAN+U single point, 134 runs (spin-polarised): from 40 s (36 atoms, 120 k-points) to 3.0 min (72 atoms, 60 k-points) on 16 vCPUs, summing to 4.0 h.", "phonopy, phonon spectrum and thermal properties from given force constants (18 atoms): 3 s on 4 vCPUs (AMD EPYC).", "phonopy, phonon density of states from given force constants (18 atoms): 2 s on 4 vCPUs (AMD EPYC).", "phonopy, phonon dispersion from given force constants (18 atoms): 2 s on 4 vCPUs (AMD EPYC).", "Together these used 63 vCPU-hours."]}}